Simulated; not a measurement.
{"formula": "C14H14Br4Hg2S2", "space_group": "C2/c", "property": "electric field gradients and quadrupole couplings", "method": {"name": "r²SCAN+rVV10", "program": "dft", "known_error": "These runs use's own PAW data, which differ from the ground state's."}, "notes": ["The gradients are for atoms at rest. Vzz is the tensor's principal value of largest size. A coupling is the size of eQVzz/h, for the isotope's tabulated quadrupole moment Q (Stone, IAEA, INDC(NDS)-0833, 2021). A site's number counts its element's sites in the structure's order.", "Spin–orbit coupling is left out, which can move the gradients at and beside Hg. In our tests it moved some heavy elements' by next to nothing, and Bi's in Bi₂Se₃ by over half.", "We haven't compared a gradient at Hg with measurement, so the known error doesn't cover it.", "Our tests had no ²H. Where water or a CH₃, NH₃ or NH₄ group turns, a measured coupling is an average, and can be far smaller.", "The remaining notes are on the crystal's structure and ground state.", "In a crystal of molecules, the gap in r²SCAN+rVV10 was typically 35 to 45% narrower than by G₀W₀ in our tests."], "structure": {"cell": {"a": 21.585, "b": 11.587, "c": 7.81, "beta": 101.93}, "sites": [["Hg", "8f", 0.0838, 0.0924, 0.1943], ["C", "8f", 0.0735, 0.4707, 0.8721], ["C", "8f", 0.0931, 0.4182, 0.3421], ["C", "8f", 0.1121, 0.3766, 0.8586], ["C", "8f", 0.1521, 0.4022, 0.2995], ["C", "8f", 0.1713, 0.3933, 0.8188], ["C", "8f", 0.1914, 0.4962, 0.2877], ["C", "8f", 0.2209, 0.2137, 0.4673], ["H", "8f", 0.0278, 0.4572, 0.9053], ["H", "8f", 0.063, 0.3449, 0.3518], ["H", "8f", 0.0959, 0.2901, 0.8791], ["H", "8f", 0.1885, 0.2137, 0.5579], ["H", "8f", 0.2022, 0.32, 0.814], ["H", "8f", 0.2372, 0.4821, 0.2542], ["H", "8f", 0.2333, 0.1243, 0.446], ["S", "8f", 0.1787, 0.2625, 0.2526], ["Br", "8f", 0.014, 0.1683, 0.5064], ["Br", "8f", 0.1504, 0.0616, 0.8739]], "relaxed_in": "r²SCAN+rVV10", "starting_structure": "a measured one from the Crystallography Open Database"}, "values": {"sites": {"Hg": {"Vzz_1e21_V_per_m2": -38.0, "asymmetry": 0.56, "Vzz_axis": "towards a neighbouring Br", "isotope": "201Hg", "quadrupole_coupling_size_MHz": 355, "highest_NQR_line_MHz": 187}, "C1": {"Vzz_1e21_V_per_m2": 3.3, "asymmetry": 0.11}, "C2": {"Vzz_1e21_V_per_m2": 3.27, "asymmetry": 0.18}, "C3": {"Vzz_1e21_V_per_m2": 3.6, "asymmetry": 0.04}, "C4": {"Vzz_1e21_V_per_m2": -2.83, "asymmetry": 0.24}, "C5": {"Vzz_1e21_V_per_m2": 3.25, "asymmetry": 0.12}, "C6": {"Vzz_1e21_V_per_m2": 3.2, "asymmetry": 0.18}, "C7": {"Vzz_1e21_V_per_m2": 2.91, "asymmetry": 0.36}, "H1": {"Vzz_1e21_V_per_m2": 2.77, "asymmetry": 0.06, "isotope": "2H", "quadrupole_coupling_size_MHz": 0.191, "highest_NQR_line_MHz": 0.146}, "H2": {"Vzz_1e21_V_per_m2": 2.7, "asymmetry": 0.07, "isotope": "2H", "quadrupole_coupling_size_MHz": 0.187, "highest_NQR_line_MHz": 0.144}, "H3": {"Vzz_1e21_V_per_m2": 2.72, "asymmetry": 0.05, "isotope": "2H", "quadrupole_coupling_size_MHz": 0.188, "highest_NQR_line_MHz": 0.143}, "H4": {"Vzz_1e21_V_per_m2": 2.58, "asymmetry": 0.05, "isotope": "2H", "quadrupole_coupling_size_MHz": 0.179, "highest_NQR_line_MHz": 0.136}, "H5": {"Vzz_1e21_V_per_m2": 2.73, "asymmetry": 0.06, "isotope": "2H", "quadrupole_coupling_size_MHz": 0.189, "highest_NQR_line_MHz": 0.144}, "H6": {"Vzz_1e21_V_per_m2": 2.69, "asymmetry": 0.08, "isotope": "2H", "quadrupole_coupling_size_MHz": 0.186, "highest_NQR_line_MHz": 0.143}, "H7": {"Vzz_1e21_V_per_m2": 2.57, "asymmetry": 0.05, "isotope": "2H", "quadrupole_coupling_size_MHz": 0.178, "highest_NQR_line_MHz": 0.135}, "S": {"Vzz_1e21_V_per_m2": -21.0, "asymmetry": 0.69, "isotope": "33S", "quadrupole_coupling_size_MHz": 35.3, "highest_NQR_line_MHz": 19.0}, "Br1": {"Vzz_1e21_V_per_m2": 41.4, "asymmetry": 0.19, "isotope": "79Br", "quadrupole_coupling_size_MHz": 309, "highest_NQR_line_MHz": 156}, "Br2": {"Vzz_1e21_V_per_m2": 40.5, "asymmetry": 0.3, "isotope": "79Br", "quadrupole_coupling_size_MHz": 302, "highest_NQR_line_MHz": 153}}}, "ground_state": {"method": "r²SCAN+rVV10", "program": "dft", "energy_above_hull_meV_per_atom": 111, "magnetic_order": "none"}, "notes_on_the_results": {"notes": ["The remaining notes are on the crystal's structure and ground state.", "Its volume ends 5% smaller than in the measured structure from which it began. The calculation leaves out thermal and zero-point expansion."]}, "run_times": {"this_property": ["r²SCAN+rVV10 single point with electric field gradients (72 atoms, 48 k-points): 70 s on 4 vCPUs (Intel Xeon)."]}}